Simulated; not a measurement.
{"formula": "NaCuMgS2", "space_group": "P2/c", "property": "spin–orbit splittings at the band edges", "method": {"name": "r²SCAN with spin–orbit coupling", "program": "dft", "known_error": "In our tests on 11 semiconductors with no atom heavier than tellurium, r²SCAN's split-off energies were typically 5% under the measured ones (in Carrier and Wei, arXiv:cond-mat/0403409), while its gaps are usually too narrow, and its spin splittings have had only one test against measurement (Sakano et al., arXiv:1205.3005)."}, "notes": ["The bands, and so the gap, were made self-consistent with spin–orbit coupling, with no atom moved.", "The crystal has an inversion, which with time reversal keeps every level twofold, so no band's spins are split.", "Coordinates of k are in the reciprocal axes of the conventional cell.", "The remaining notes are on the crystal's structure and ground state.", "r²SCAN puts Cu's and Ag's filled d levels too high, so such a compound's gap is typically 0.6 to 1.1 eV too narrow, and can close."], "values": {"r²SCAN_gap_without_the_coupling_eV": 2.76, "r²SCAN_gap_with_the_coupling_eV": 2.76, "valence_top_at": "zone-boundary point k = (0, 0.5, 0)", "conduction_bottom_at": "near k = (0, 0.06, 0)", "valence_spin_splitting_meV": 0, "valence_spin_splitting_coefficient_α_eV_Å": 0, "conduction_spin_splitting_meV": 0, "conduction_spin_splitting_coefficient_α_eV_Å": 0}, "structure": {"cell": {"a": 6.426, "b": 5.074, "c": 6.603, "beta": 100.19}, "sites": [["Na", "2e", 0, 0.3412, 0.25], ["Cu", "2b", 0.5, 0.5, 0], ["Mg", "2f", 0.5, 0.994, 0.25], ["S", "4g", 0.2574, 0.2102, 0.9607]], "relaxed_in": "r²SCAN", "starting_structure": "a calculated one from the Alexandria database"}, "ground_state": {"method": "r²SCAN", "program": "dft", "energy_above_hull_meV_per_atom": 73, "magnetic_order": "none"}, "notes_on_the_results": {"notes": ["Without the coupling, neither edge is a threefold level that lies clear of the other bands, so no split-off energy is given."]}, "run_times": {"this_property": ["r²SCAN+SOC single point with band energies (10 atoms, 48 k-points, with a search for the band edges over many further k-points): 14 s on 16 vCPUs (Intel Xeon)."]}}